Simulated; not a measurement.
{"formula": "Mg4PdGa3", "space_group": "Pmm2", "property": "relaxed structure and formation energy", "method": {"name": "r²SCAN", "program": "dft", "known_error": "On alloys and other crystals with few anions or none in our tests, it missed measured formation enthalpies by 0.05 eV per atom and volumes by 1.5% on average. Its competing phases and elements may have used any of our builds. Put on one zero, their energies agreed within 0.13 meV per atom in nine of ten, but about one magnetic run in fifty ended in another state."}, "notes": ["A learned potential took the relaxation's first steps, and DFT finished it. No distortion of lower symmetry was looked for, except any that an order of spins or orbitals brings, so the crystal may be unstable against one.", "The hull is built from a list of measured and predicted phases of these elements, in the same method. Most of those were relaxed by a learned potential and then loosely by DFT, which in a few left the potential's cell as it was.", "In our tests the cohesive energies of 22 transition metals missed by 0.4 eV per atom on average, and a compound carries its elements' errors in proportion.", "The states at the Fermi level are averaged over about 0.1 eV.", "A label such as Mg1 counts that element's sites, in the structure's order.", "The formation energy is relative to hcp Mg, fcc Pd (ferromagnetic in r²SCAN, unlike the real metal; the moments lower that metal by about 10 meV per Pd atom) and α-Ga.", "Our list of phases has no other structure of this formula, so none was compared."], "structure": {"cell": {"a": 3.265, "b": 4.308, "c": 10.356}, "sites": [["Mg", "1a", 0, 0, 0], ["Mg", "1b", 0, 0.5, 0.3386], ["Mg", "1c", 0.5, 0, 0.5233], ["Mg", "1d", 0.5, 0.5, 0.8274], ["Pd", "1a", 0, 0, 0.7396], ["Ga", "1b", 0, 0.5, 0.6043], ["Ga", "1c", 0.5, 0, 0.247], ["Ga", "1d", 0.5, 0.5, 0.1011]], "relaxed_in": "r²SCAN", "before_relaxation": {"source": "a calculated one from the Alexandria database", "space_group": "Pmm2", "cell": {"a": 3.296, "b": 4.362, "c": 10.391}, "sites": [["Mg", "1a", 0, 0, 0], ["Mg", "1b", 0, 0.5, 0.3333], ["Mg", "1c", 0.5, 0, 0.5199], ["Mg", "1d", 0.5, 0.5, 0.8268], ["Pd", "1a", 0, 0, 0.738], ["Ga", "1b", 0, 0.5, 0.601], ["Ga", "1c", 0.5, 0, 0.2452], ["Ga", "1d", 0.5, 0.5, 0.0979]]}}, "values": {"formation_energy_eV_per_atom": -0.309, "energy_above_hull_meV_per_atom": 30, "cohesive_energy_eV_per_atom": 2.74, "band_gap_eV": 0.0, "states_at_fermi_level_per_eV_per_atom": 0.3, "unenhanced_sommerfeld_coefficient_mJ_per_K2_per_mol_of_atoms": 0.7, "density_g_per_cm3": 4.71, "volume_Å3_per_atom": 18.2, "magnetic_order": "none", "dimensions_of_bonding": 3, "is_polar": true, "nearest_neighbours_Å": {"Pd–Ga": 2.57, "Ga–Ga": 2.63, "Mg–Pd": 2.7, "Mg–Ga": 2.75}, "neighbours": {"Mg1": "1 Pd at 2.70 Å, 6 Ga (4 at 2.90 and 2 at 3.03 Å) and 6 Mg (4 at 3.24 and 2 at 3.26 Å)", "Mg2": "7 Ga (1 at 2.75, 4 at 2.86 and 2 at 2.95 Å) and 6 Mg (2 at 3.26 and 4 at 3.31 Å)", "Mg3": "2 Pd at 2.77 Å, 5 Ga (4 at 2.83 and 1 at 2.86 Å) and 6 Mg (2 at 3.26 and 4 at 3.31 Å)", "Mg4": "3 Ga at 2.83 Å, 4 Pd at 2.85 Å and 6 Mg (4 at 3.24 and 2 at 3.26 Å)", "Pd": "2 Ga at 2.57 Å, 7 Mg (1 at 2.70, 2 at 2.77 and 4 at 2.85 Å) and 2 Pd at 3.26 Å", "Ga1": "2 Pd at 2.57 Å, 7 Mg (1 at 2.75 and 6 at 2.83 Å) and 2 Ga at 3.26 Å", "Ga2 and Ga3": "4 Ga (2 at 2.63 and 2 at 3.26 Å) and 7 Mg at 2.83 to 3.03 Å"}, "lowest_mixture_of_other_formulas": [{"formula": "MgGa", "space_group": "Cmcm", "share_of_atoms": 0.5, "formation_energy_eV_per_atom": -0.173, "structure_is_by_analogy": true}, {"formula": "Mg2PdGa", "space_group": "P6_3/mmc", "share_of_atoms": 0.5, "formation_energy_eV_per_atom": -0.504, "structure_is_from": "OQMD"}], "energy_above_that_mixture_meV_per_atom": 30}, "notes_on_the_results": {"notes": ["The relaxed crystal is itself among the listed phases, one from Alexandria.", "No moments survive from a start with parallel spins."]}, "run_times": {"relaxation_and_ground_state": ["The learned potential PET-MAD, first guess at the structure, which DFT may not use (8 atoms): 10 s on 4 vCPUs (Intel Xeon).", "r²SCAN single point, 4 runs (8 atoms): from 7 s (216 k-points, light settings) to 22 s (216 k-points, spin-polarised, light settings) on 4 vCPUs, summing to 61 s.", "r²SCAN relaxation, 2 runs (8 atoms): 24 s (252 k-points, 5 steps) and 3.4 min (648 k-points, 6 steps) on 4 vCPUs.", "r²SCAN single point with band energies (8 atoms, 324 k-points, bands at 285 k-points): 26 s on 4 vCPUs (AMD EPYC 9R45).", "Together these used 22 vCPU-minutes."]}}